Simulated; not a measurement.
{"title": "Diffusion of Ta through Ru₂Al₃, by Ru vacancies", "series": ["Guests in Ru₂Al₃, on the Ru site", "Ta in intermetallic compounds, on a host atom's site"], "method": "Plane-wave PAW DFT in our DFT code, in a neutral periodic cell of the ideal crystal, of fixed size, at 0 K, with no zero-point energy or spin–orbit coupling. The learned potentials PET-MAD-S 1.6 and PET-OMat-S 1.0 proposed starting structures, and give none of the values. r²SCAN relaxed them with quicker settings: a 2×2×2 k-mesh, a smearing of 0.2 eV, coarser grids, larger cores for a host's late metals, and plane waves that fade out around 390 eV. r²SCAN's energies are single points at those structures, on a 5×5×5 mesh (interpolated from a coarser one) with that cutoff at 450 eV and a search for lower electronic and magnetic states, and are extrapolated from a smearing of 0.1 eV to none. PBEsol, RPBE and optB86b-vdW gave single points on the coarse mesh, with spin only where r²SCAN has moments and with those structures stretched to each one's own lattice, and take r²SCAN's correction for the mesh. Tantalum has 13 valence electrons.", "search": "As the barrier was high, each potential led a search of its own. In the one that is kept, the potential found 36 forms and tried 218 paths between them. Over both, r²SCAN made 33 relaxations, screened the saddles that could matter by single points, and made 17 climbing-image elastic bands, from bent starts. No saddle's vibrations were calculated. The search allows one vacancy, within 5.5 Å of the guest, and at most one host atom on a wrong site, so it leaves out clusters of vacancies. This is diffusion through the perfect lattice, while in a real film grain boundaries are often much faster.", "definitions": "The migration barrier is the highest saddle of the lowest path found on which the guest can travel without end, over the defect's lowest form. The pair has to travel as a whole, so the vacancy must also get round the guest, or leave it and come back. A binding energy is positive where the two attract. The activation energies are the highest saddle over the lone guest on its site, with and without the cost of making the vacancy, and hold at low temperature while few guests are paired. But where a vacancy costs less than the binding energy, most guests on these sites are paired in equilibrium, so the one with equilibrium vacancies counts from the pair, and equals the migration barrier. Clusters aren't allowed for. A guest that prefers another sort of site has to pay that difference too. A removed host atom goes to a reservoir at either of two limits. Each is where the host meets that pure element (hexagonal close-packed Ru; face-centred cubic Al) or, if that comes first, where the other element's vacancies cost nothing. Each method has its own limits, which are named as in r²SCAN. These are outer bounds, which ignore antisites, the host's other compounds and any that the guest would form. A relaxation volume is by how much the defect would swell the crystal at a fixed shape (which the bulk modulus also assumes), and directions are on the conventional cell's three axes.", "known_errors": "Against measurements, the main method's activation energies with equilibrium vacancies, taken at a pure element's chemical potential or midway between the two and not at these records' narrower limits, were 51% off on average (2.25 eV, and at worst 101% too high, for Mo in MoSi₂) for 10 cases in TiC, ZrC, NbC, NiAl, MoSi₂, TiSi₂, CoSi₂ and TiN, and 9 were too high. That misses our mark for the values. The other functionals erred alike. The cell's size and the search's limits explain a part. The rest, which wasn't tested, is probably that real samples are off stoichiometry, and diffuse by clusters of defects or along boundaries. So diffusion in a real film may be many decades faster. The barrier wasn't checked apart from the other terms. In tests, a final mesh 1.6 times as dense moved 9 barriers by 0.01 eV on average (0.4% of their size, and 0.03 eV at most), and 21 vacancies' formation energies by 0.03 eV on average (1.4% of their size, and 0.13 eV at most). Cells of twice the size moved 14 barriers by 0.09 eV on average (3.0% of their size, and 0.39 eV at most), and 12 vacancies' formation energies by 0.07 eV on average (2.3% of their size, and 0.29 eV at most). VASP in our DFT code's place moved 7 barriers by 0.01 eV on average (0.3% of their size, and 0.02 eV at most), and 4 vacancies' formation energies by 0.01 eV on average (0.3% of their size, and 0.02 eV at most). The search can miss a lower path or form. Of 53 routes that a test searched again, twice as hard and with other potentials, 4 ended with a saddle or a resting form over 0.1 eV lower, and 2 with one that much higher, by up to 23% of the barrier. Binding energies are less sure in proportion. The denser mesh moved 7 of them by 0.03 eV on average (9% of their size, and 0.06 eV at most), and the larger cells moved 10 by 0.04 eV (10%, and 0.14 eV at most).", "doubts": ["Some of these results are doubtful; see the notes after them."], "host": {"name": "Ru₂Al₃", "structure": "Os₂Al₃ type", "space_group": "I4/mmm (139)", "r²SCAN lattice constants, Å": [3.077, 3.077, 14.287], "r²SCAN bulk modulus, GPa": 194, "supercell": "125 sites, at least 13.01 Å from their images", "formation energy, eV per atom": {"r²SCAN": -0.77, "PBEsol": -0.67, "RPBE": -0.67, "optB86b-vdW": -0.67}, "r²SCAN mean Bader charges, e": {"Al": 1.98}, "r²SCAN chemical potentials, in eV from the pure elements'": {"Ru-rich": {"Ru": 0.0, "Al": -1.28}, "Al-rich": {"Ru": -1.91, "Al": 0.0}}}, "values": {"migration barrier, eV": {"r²SCAN": 3.24, "PBEsol": 3.24, "RPBE": 3.01, "optB86b-vdW": 3.12}, "vacancy's formation energy, eV": {"against pure Ru": {"r²SCAN": 2.63, "PBEsol": 2.42, "RPBE": 2.33, "optB86b-vdW": 2.38}, "Ru-rich": {"r²SCAN": 2.63, "PBEsol": 2.42, "RPBE": 2.33, "optB86b-vdW": 2.38}, "Al-rich": {"r²SCAN": 0.71, "PBEsol": 0.74, "RPBE": 0.64, "optB86b-vdW": 0.71}}, "activation energy with equilibrium vacancies, eV": {"Ru-rich": {"PBEsol": 5.4, "RPBE": 5.08, "optB86b-vdW": 5.24}, "Al-rich": {"PBEsol": 3.72, "RPBE": 3.4, "optB86b-vdW": 3.57}}, "r²SCAN binding energy of a pair 4.31 Å apart, partly with the quicker settings, eV": 0.0, "the path's highest hop that moves the guest": {"in which": "the guest moves 2.57 Å, an atom of Al moves 2.47 Å and an atom of Al moves 2.47 Å", "its top over the lowest pair, eV": {"r²SCAN": 2.1, "PBEsol": 2.02, "RPBE": 1.93, "optB86b-vdW": 1.98}}, "directions": "That barrier is for travel within the (0 0 1) plane or any equivalent. A vacancy that goes further than 5.5 Å from the guest wasn't tried, and might open more directions at that barrier.", "migration barrier in all three dimensions (an upper bound), eV": {"r²SCAN": 7.1, "PBEsol": 7.0, "RPBE": 6.48, "optB86b-vdW": 6.7}}, "rates": {"about": "Each is log₁₀ of a rate in s⁻¹, as ν exp(−E/kT) with that functional's energy. ν is 3.9 THz, the frequency in a sine-shaped well of the limiting hop's r²SCAN height, length and mass. That leaves out the entropy and the number of equivalent hops, which can add two or more decades, and an error of 0.1 eV is 0.75 decades at 400 °C.", "one pair's passages over the highest saddle": {"100 °C": {"r²SCAN": -31.2, "PBEsol": -31.2, "RPBE": -28.0, "optB86b-vdW": -29.6}, "400 °C": {"r²SCAN": -11.7, "PBEsol": -11.7, "RPBE": -9.9, "optB86b-vdW": -10.8}, "800 °C": {"r²SCAN": -2.6, "PBEsol": -2.6, "RPBE": -1.5, "optB86b-vdW": -2.1}}}, "the lowest form, in r²SCAN": {"form": "The guest is on a site of Al, 0.09 Å from its centre. Empty or shared site: Ru (2.7 Å from the guest). An atom of Al (2.8 Å from the guest) stands on a site of Ru.", "guest's nearest atoms' distances, Å": {"Ru": [2.57, 2.59, 2.64, 2.64, 2.65, 2.66], "Al": [2.78, 2.83, 2.85, 3.05, 3.05, 3.23, 3.24]}, "guest's Bader charge, e": 1.16, "guest's Bader volume, Å³": 14.3, "guest's moment, μB": 0.0, "relaxation volume, Å³": 7.3, "atoms around the guest (x y z from it, Å)": "Ru -1.47 -1.47 1.50; Ru -1.48 -1.47 -1.55; Ru -1.47 1.60 1.49; Ru 1.60 -1.48 1.50; Ru -1.43 1.59 -1.56; Ru 1.61 1.61 1.37; Al 1.64 1.77 -1.39; Al 0.07 0.09 2.82; Al 0.12 0.00 -2.85; Al 0.05 -3.05 -0.01; Al -3.05 0.07 -0.02; Al 3.23 0.00 0.05; Al -0.06 3.24 0.04"}, "the highest saddle, in r²SCAN": {"on a hop in which": "an atom of Ru moves 3.08 Å", "that atom's nearest atoms' distances, Å": {"Al": [2.32, 2.33, 2.42, 2.43]}, "guest's nearest atoms' distances, Å": {"Ru": [2.52, 2.54, 2.58, 3.11], "Al": [2.72, 2.73, 2.74, 2.75, 2.76, 2.94, 2.95, 3.08, 3.12, 3.12]}, "guest's Bader charge, e": 0.43, "guest's Bader volume, Å³": 16.7, "guest's moment, μB": 0.0, "relaxation volume, Å³": 12.0, "atoms around the guest (x y z from it, Å)": "Ru -1.43 -1.55 -1.38; Ru -1.44 1.58 -1.38; Ru 1.59 1.48 -1.38; Al -1.49 1.84 1.33; Al -1.53 -1.81 1.35; Al 1.55 -1.46 1.72; Al 1.57 1.53 1.65; Al 1.69 -1.53 -1.56; Al -2.94 0.01 -0.13; Al 0.00 0.08 -2.95; Al 0.14 -3.08 -0.08; Ru -1.42 0.02 2.77; Al 3.12 0.05 0.01; Al 0.17 3.12 -0.12"}, "path": {"about": "Energies here are r²SCAN's with the quicker settings, over form A, which is the lowest with the final ones. These hops can be repeated without end, and each round advances the guest by 2.18 Å along [1 1 0] on average.", "forms": {"A": {"energy, eV": 0.0, "form": "The guest is on a site of Al, 0.09 Å from its centre. Empty or shared site: Ru (2.7 Å from the guest). An atom of Al (2.8 Å from the guest) stands on a site of Ru."}, "B": {"energy, eV": 0.12, "form": "The guest is on a site of Al, 0.07 Å from its centre. Empty or shared site: Ru (4.1 Å from the guest). An atom of Al (2.7 Å from the guest) stands on a site of Ru."}, "C": {"energy, eV": 0.2, "form": "The guest is on a site of Al, 0.04 Å from its centre. Empty or shared site: Ru (2.9 Å from the guest). An atom of Al (2.7 Å from the guest) stands on a site of Ru."}}, "hops": [{"from": "B", "to": "C", "in which": "an atom of Ru moves 3.08 Å", "top, eV": 3.11}, {"from": "C", "to": "B", "in which": "an atom of Ru moves 3.08 Å", "top, eV": 3.11}, {"from": "B", "to": "B", "in which": "the guest moves 2.57 Å, an atom of Al moves 2.47 Å and an atom of Al moves 2.47 Å", "top, eV": 2.05}]}, "notes_on_the_results": {"doubts": ["A host atom's hop limits the path, and atoms can take wrong sites well under its top. Cycles with two host atoms on wrong sites weren't tried, so the barrier is an upper bound.", "The host's atoms are arranged otherwise in the lowest pair than round the lone vacancy. The other methods take r²SCAN's choice for each, which may itself make their binding energies differ."]}, "run_times": ["r²SCAN relaxation of the perfect supercell, in our DFT code (125 atoms): 48 s on 16 vCPUs (AMD EPYC).", "r²SCAN single points at the full cutoff, on the fine mesh with a search for lower electronic states, and on the coarse mesh, in our DFT code, 9 runs (124 to 125 atoms): 29 to 38 s each on one H100.", "single points in PBEsol, RPBE, optB86b-vdW, in our DFT code, 4 runs (124 to 125 atoms): 10 to 48 s each on one H100.", "relaxations of a reference crystal or molecule in each functional, in our DFT code, 8 runs (1 to 5 atoms): 5 to 53 s each on 8 vCPUs (AMD EPYC).", "a search for forms and paths with the learned potential PET-MAD-S 1.6, which only proposes structures (124 atoms): 2,086 s on 8 vCPUs (AMD EPYC).", "a stretch of the search for the lowest path, which is many r²SCAN relaxations and elastic bands, in our DFT code, 2 runs (124 atoms): 120 to 473 s each on one H100.", "a search for forms and paths with the learned potential PET-OMat-S 1.0, which only proposes structures (124 atoms): 2,949 s on 8 vCPUs (AMD EPYC).", "a search for single sites' forms with the learned potential PET-MAD-S 1.6, which only proposes structures, 2 runs (124 to 125 atoms): 165 to 248 s each on 4 vCPUs (AMD EPYC, Intel Xeon).", "r²SCAN relaxations of one site, in our DFT code, 2 runs (124 to 125 atoms): 99 to 129 s each on 8 vCPUs (AMD EPYC)."]}